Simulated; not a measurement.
{"formula": "RbPuSn2F8", "space_group": "P2/m", "property": "magnetic ground state among collinear orders", "method": {"name": "r²SCAN+rVV10", "program": "dft", "known_error": "On compounds of Ce, Yb and the actinides in our tests, it told rightly whether a magnet has a net moment or is an antiferromagnet in 29 of 41, and gave moments to 30 of 43 that have no magnetic order."}, "notes": ["The moments are spins alone, and a site's is that within a sphere whose radius is about 0.4 of its atom's shortest bond.", "The values with spin–orbit coupling rest on a further run, with no atom moved and the spins started along c. All the others leave it out. A small change in an actinide's spin doesn't show that the coupling matters little.", "A partly filled 5f shell has several states in r²SCAN, and a calculation can end in one that is up to 0.1 eV per atom above the lowest, with another gap and another ranking of the magnetic orders.", "The moments on plutonium are the spins alone, without the orbital moment, which opposes the spin and is usually as large or larger. The real moments on plutonium, and their order, may be quite different, or they may vanish. With five 5f electrons plutonium's real moment is about 1 μB at most, and with six it is zero, so a larger spin here doesn't mean a larger real moment.", "r²SCAN puts the filled 5f levels of plutonium too high and the empty ones too low, so the real gap may be much wider than r²SCAN's, as it was by 1.5 to 2 eV in our tests of three dioxides.", "With spin–orbit coupling a gap in r²SCAN+rVV10 is usually too narrow, so it needn't be nearer the real one than the gap without."], "caution": "Some of these results are doubtful; see the notes after them.", "values": {"magnetic_order": "ferromagnetic", "kind_of_order_is_decided_in_this_method": false, "net_moment_μB_per_formula_unit": 5.0, "magnetisation_T": 0.28, "site_moments_μB": {"Pu": 4.32}, "with_spin_orbit": {"sizes_of_spin_moments_μB": {"Pu": 4.17}, "net_spin_moment_μB_per_formula_unit": 4.86}, "without_it_on_the_same_k_points": {"sizes_of_spin_moments_μB": {"Pu": 4.32}, "net_spin_moment_μB_per_formula_unit": 5.0}, "list_of_orders": [{"order": "spins opposed in all of the Pu–Pu pairs at 4.25 Å, none at 6.32 Å and all at 7.69 Å", "energy_meV_per_magnetic_atom": -0.3}, {"order": "spins opposed in all of the Pu–Pu pairs at 4.25 Å, none at 6.32 Å and none at 7.69 Å", "energy_meV_per_magnetic_atom": -0.2}, {"order": "spins opposed in all of the Pu–Pu pairs at 4.25 Å, all at 6.32 Å and all at 7.69 Å", "energy_meV_per_magnetic_atom": -0.2}, {"order": "spins opposed in all of the Pu–Pu pairs at 4.25 Å, all at 6.32 Å and none at 7.69 Å", "energy_meV_per_magnetic_atom": -0.2}, {"order": "parallel spins", "energy_meV_per_magnetic_atom": 0}]}, "structure": {"cell": {"a": 6.319, "b": 4.245, "c": 7.691, "beta": 93.13}, "sites": [["Rb", "1a", 0, 0, 0], ["Pu", "1c", 0, 0, 0.5], ["Sn", "2n", 0.4531, 0.5, 0.748], ["F", "2m", 0.2464, 0, 0.3057], ["F", "2m", 0.2986, 0, 0.7293], ["F", "2n", 0.1076, 0.5, 0.6396], ["F", "2n", 0.2972, 0.5, 0.9803]], "relaxed_in": "r²SCAN+rVV10", "starting_structure": "a calculated one from the Alexandria database"}, "ground_state": {"method": "r²SCAN+rVV10", "program": "dft", "energy_above_hull_meV_per_atom": 81}, "notes_on_the_results": {"notes": ["By their coarse meshes of k-points, the list's energies can be several meV off.", "The lowest orders that were compared lie within 1 meV per magnetic atom of each other, so in this method the crystal would order only below about 10 K, if at all, unless other pairs of spins couple more strongly.", "The crystal's relaxation moved far from the starting structure.", "The magnetic order is undecided, since the lowest states are too close to rank with confidence. One of them has opposed spins and no net moment, and the values are for another.", "No state is clearly lower than this one, of those found from 12 collinear starts. The list's distances and energies, per Pu, are from rougher runs with fewer k-points, on the structure relaxed from parallel spins. With the full k-points, and relaxed only where that promised a gain, the best other state lies 0.3 meV per Pu lower. That is so slight that parallel spins are shown by convention. The gap depends on the order: in r²SCAN+rVV10 and on the same k-points, another state, with opposed spins and no net moment, has a gap that is 0.08 eV wider. The list leaves out further states, from 0.0 up."]}}